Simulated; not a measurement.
{"material": "amorphous Hf₅₁Sc₃₁Zr₁₈ oxynitride with 23% N", "family": "amorphous high-κ oxides", "design": {"base": "Hf", "second": "Zr", "second_percent": 18, "third": "Sc", "third_percent": 31, "fourth": null, "fourth_percent": 0, "nitrogen": 23}, "nominal_atomic_percent": {"Hf": 19.21, "N": 14.34, "O": 47.99, "Sc": 11.68, "Zr": 6.78}, "method": "One cell of this glass, which learned potentials quenched from the melt and DFT then relaxed. One cell's values scatter about the glass's. Springs kept the hot anions from pairing. So fast a quench leaves more disorder than a real glass has, and the composition may really crystallise or unmix. VASP then calculated the cells in r²SCAN+rVV10 at one k-point, without spin. A cell counts as relaxed if no force is over 0.15 eV/Å. A learned potential proposes how the ions follow a strain or a field, and directions in which it slides are pinned. That can leave one cell's modulus a fifth too high. The moduli are Voigt's averages, an upper bound. Neighbours are counted within 1.32 times the cation's usual distance to its three nearest anions, and their means are over the cations. The mean bond length averages each kind of bond's median. The formation energy is from the elements' crystals and molecules, whose runs had their own cutoff and k-meshes, with no correction. The electrons' responses are plain r²SCAN's. The spectrum is of independent electrons on a finer mesh, with the empty bands raised by HSE06's shift. Tauc's line is fitted where α is 30,000 to 200,000 per cm, and no gap is given where it ends well below the cells' lowest transitions. The index is at 633 nm, from ε∞ in a finite field, with that spectrum's dispersion.", "check_against_measurements": {"summary": "Against measurements on dense films and bulk glasses of oxides and oxynitrides, this method's mean error, and its root-mean-square error in a change, were: density 1% low and 5% (45 cases); Young's modulus 18% low and 21% (29 cases); index 1% high and 3% (34 cases); dielectric constant κ 3% low and 37% (76 cases); Tauc gap 13% low and 23% (31 cases, and 1 with no value). Over amorphous materials of all sorts, they were 1% high and 2% for 50 bond lengths, and 1% high and 13% for 53 coordination numbers. No formation energy or thermal conductivity was compared.", "properties": {"density": {"bar": "met", "least_change_taken_as_resolved": "12%"}, "Young's modulus": {"bar": "missed, with an error in a change of 21% (23% among films), against a bar of 11% and 64% for predicting no change", "least_change_taken_as_resolved": "26%"}, "refractive index": {"bar": "missed, with an error in a change of 4.1% among films, against a bar of 3.5% and 19% for predicting no change", "least_change_taken_as_resolved": "7%"}, "dielectric constant κ": {"bar": "missed, with an error in a change of 37% (45% among films), against a bar of 15% and 90% for predicting no change", "least_change_taken_as_resolved": "57%"}, "Tauc gap": {"bar": "missed, with an error in a change of 23%, against a bar of 9% and 39% for predicting no change", "least_change_taken_as_resolved": "26%"}, "mean bond length": {"bar": "missed, with an error in a change of 2.7% among films, against a bar of 2% and 22% for predicting no change", "least_change_taken_as_resolved": "4%"}, "mean coordination number": {"bar": "missed, with an error in a change of 13% (15% among films), against a bar of 10% and 69% for predicting no change", "least_change_taken_as_resolved": "17%"}}}, "atoms_in_the_cell": {"Hf": 18, "N": 14, "O": 47, "Sc": 12, "Zr": 7}, "density_g_per_cm3": 7.321, "youngs_modulus_gpa": 163.303, "mean_coordination": 6.0, "mean_bond_length_angstrom": 2.126, "formation_energy_ev_per_atom": -3.257, "bulk_modulus_gpa": 144.624, "shear_modulus_gpa": 62.243, "failures": [], "structure_from_the_learned_potential": {"cubic_cell_side_angstrom": 10.655, "positions_angstrom": {"Hf": [[0.037, 5.016, 10.557], [2.354, 3.804, 3.131], [6.336, 1.976, 10.207], [6.993, 2.185, 6.4], [6.182, 9.885, 1.501], [4.688, 4.529, 7.935], [5.808, 7.737, 6.772], [5.668, 6.899, 2.228], [8.68, 4.092, 3.422], [3.427, 5.136, 0.52], [0.034, 1.868, 5.848], [0.364, 10.105, 8.873], [7.428, 4.639, 0.567], [8.38, 9.774, 6.622], [2.701, 8.778, 0.395], [1.906, 2.809, 8.52], [7.881, 9.465, 9.685], [0.648, 6.609, 2.726]], "N": [[8.633, 1.029, 5.625], [8.237, 2.389, 10.526], [0.891, 0.097, 5.199], [1.582, 5.165, 1.445], [1.187, 7.932, 1.243], [1.599, 5.32, 4.273], [4.274, 6.061, 3.387], [0.445, 3.199, 9.93], [8.727, 5.587, 9.724], [7.641, 8.275, 8.053], [2.139, 9.212, 9.088], [9.082, 9.033, 4.775], [9.783, 8.706, 9.901], [7.21, 5.6, 2.709]], "O": [[0.843, 3.632, 6.95], [6.442, 9.629, 6.123], [4.189, 3.472, 4.147], [6.904, 8.144, 0.328], [8.487, 3.115, 7.541], [5.051, 1.059, 1.193], [6.123, 10.519, 10.028], [1.338, 7.073, 6.417], [10.45, 0.005, 2.603], [6.554, 0.385, 3.242], [5.514, 1.537, 5.226], [10.615, 0.527, 10.523], [6.991, 3.325, 4.258], [8.188, 10.183, 1.299], [3.489, 3.115, 7.142], [9.221, 5.896, 6.918], [0.781, 6.29, 9.084], [6.403, 3.166, 1.502], [6.739, 6.599, 5.363], [6.527, 8.502, 3.09], [3.883, 6.078, 6.79], [3.736, 0.775, 3.634], [1.409, 2.249, 2.02], [10.276, 8.94, 7.276], [6.144, 3.907, 9.436], [3.186, 4.281, 9.408], [4.674, 8.59, 8.303], [2.431, 10.479, 1.416], [5.488, 5.759, 0.506], [9.843, 3.553, 4.992], [9.412, 4.361, 1.486], [3.402, 6.907, 10.047], [6.152, 4.107, 6.589], [9.491, 7.613, 2.301], [1.69, 2.432, 4.564], [9.68, 5.899, 4.116], [3.74, 3.39, 1.543], [9.016, 2.126, 2.88], [3.743, 0.181, 6.484], [8.739, 0.224, 8.401], [6.002, 1.52, 8.067], [3.16, 1.395, 9.415], [4.594, 8.51, 1.167], [1.634, 8.01, 3.914], [0.563, 1.284, 7.818], [5.975, 6.189, 8.264], [4.309, 8.328, 5.383]], "Sc": [[4.951, 10.18, 4.871], [3.025, 1.56, 0.765], [2.432, 7.353, 8.244], [8.162, 7.325, 3.881], [1.673, 0.581, 3.299], [5.805, 4.963, 4.568], [4.383, 0.021, 8.289], [3.504, 1.948, 5.516], [9.456, 2.119, 8.962], [10.104, 2.015, 1.162], [7.719, 4.907, 7.959], [5.46, 7.431, 9.812]], "Zr": [[0.414, 8.862, 5.35], [9.602, 7.15, 8.521], [8.635, 0.239, 3.623], [0.185, 5.187, 5.825], [3.04, 6.774, 4.905], [10.18, 9.155, 1.22], [5.442, 2.169, 3.026]]}}, "structure_relaxed_by_dft": {"cubic_cell_side_angstrom": 10.659, "positions_angstrom": {"Hf": [[0.049, 5.02, 10.577], [2.373, 3.812, 3.151], [6.349, 1.99, 10.226], [6.991, 2.2, 6.386], [6.176, 9.891, 1.503], [4.694, 4.528, 7.946], [5.798, 7.74, 6.769], [5.652, 6.911, 2.233], [8.686, 4.087, 3.413], [3.446, 5.131, 0.546], [0.025, 1.889, 5.864], [0.357, 10.12, 8.857], [7.415, 4.677, 0.578], [8.383, 9.779, 6.623], [2.699, 8.759, 0.399], [1.916, 2.822, 8.528], [7.885, 9.513, 9.695], [0.629, 6.599, 2.734]], "N": [[8.626, 1.024, 5.616], [8.261, 2.334, 10.528], [0.832, 0.107, 5.188], [1.594, 5.151, 1.465], [1.157, 7.893, 1.209], [1.581, 5.329, 4.275], [4.237, 6.036, 3.35], [0.444, 3.192, 9.951], [8.722, 5.562, 9.72], [7.618, 8.298, 8.08], [2.127, 9.195, 9.107], [9.073, 9.035, 4.778], [9.78, 8.719, 9.897], [7.191, 5.604, 2.722]], "O": [[0.838, 3.652, 6.971], [6.447, 9.614, 6.111], [4.201, 3.467, 4.17], [6.904, 8.166, 0.327], [8.497, 3.13, 7.52], [5.057, 1.06, 1.196], [6.103, 10.53, 10.024], [1.37, 7.084, 6.42], [10.459, 0.028, 2.568], [6.564, 0.389, 3.238], [5.521, 1.53, 5.217], [10.65, 0.508, 10.527], [6.995, 3.323, 4.26], [8.184, 10.184, 1.288], [3.491, 3.114, 7.156], [9.21, 5.931, 6.918], [0.769, 6.29, 9.094], [6.448, 3.157, 1.498], [6.727, 6.585, 5.374], [6.525, 8.508, 3.098], [3.912, 6.071, 6.775], [3.738, 0.783, 3.629], [1.438, 2.244, 2.032], [10.277, 8.938, 7.272], [6.157, 3.911, 9.439], [3.19, 4.288, 9.427], [4.643, 8.577, 8.293], [2.422, 10.462, 1.419], [5.504, 5.78, 0.503], [9.835, 3.56, 5.003], [9.403, 4.391, 1.48], [3.408, 6.906, 10.077], [6.146, 4.107, 6.589], [9.483, 7.625, 2.312], [1.696, 2.433, 4.586], [9.673, 5.901, 4.117], [3.777, 3.38, 1.562], [9.047, 2.136, 2.878], [3.773, 0.18, 6.489], [8.789, 0.223, 8.394], [6.011, 1.517, 8.055], [3.168, 1.397, 9.425], [4.6, 8.521, 1.172], [1.628, 8.02, 3.901], [0.589, 1.292, 7.818], [5.975, 6.192, 8.269], [4.311, 8.33, 5.359]], "Sc": [[4.973, 10.178, 4.863], [3.031, 1.546, 0.776], [2.444, 7.343, 8.262], [8.148, 7.324, 3.891], [1.679, 0.578, 3.304], [5.794, 4.955, 4.559], [4.396, 0.021, 8.305], [3.521, 1.952, 5.527], [9.459, 2.144, 8.948], [10.136, 1.986, 1.153], [7.714, 4.927, 7.928], [5.48, 7.445, 9.805]], "Zr": [[0.407, 8.858, 5.349], [9.583, 7.148, 8.557], [8.646, 0.249, 3.61], [0.165, 5.191, 5.832], [3.03, 6.779, 4.914], [10.184, 9.149, 1.211], [5.442, 2.17, 3.023]]}}, "run_times": ["melt and quench on the learned potential PET-MAD-S 1.6 (with VASP's single points, to correct its pressure), 6 runs (98 to 101 atoms): 7,275 to 9,758 s each on 4 vCPUs (AMD EPYC).", "r²SCAN+rVV10 relaxation in VASP, 6 runs (98 to 101 atoms): 440 to 1,708 s each on 16 vCPUs (AMD EPYC, Intel Xeon).", "r²SCAN response to a field in VASP, 4 runs (98 to 101 atoms): 1,385 to 3,046 s each on 16 vCPUs (AMD EPYC, Intel Xeon).", "r²SCAN+rVV10 force constants in VASP, 4 runs (98 to 101 atoms): 585 to 1,806 s each on 16 vCPUs (Intel Xeon).", "r²SCAN+rVV10 elastic constants in VASP, 6 runs (98 to 101 atoms): 828 to 1,172 s each on 16 vCPUs (AMD EPYC, Intel Xeon).", "HSE06 levels in VASP, 4 runs (98 to 101 atoms): 299 to 512 s each on 16 vCPUs (AMD EPYC).", "r²SCAN optical spectrum in VASP, 4 runs (98 to 101 atoms): 768 to 1,281 s each on 16 vCPUs (AMD EPYC, Intel Xeon)."]}